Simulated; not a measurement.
{"formula": "CaFeSbO5", "space_group": "C2/c", "property": "electric field gradients and quadrupole couplings", "method": {"name": "r²SCAN+U (U = 2.5 eV on Fe)", "program": "dft", "known_error": "In our tests on 74 crystals, none a known magnet or with a U, 83 quadrupole couplings lay typically 10% from the measured ones, but small ones can be far off, and in four salts with nearly degenerate d orbitals Fe's Mössbauer splittings were mostly 1.6 to 3 times too large."}, "notes": ["The gradients are for atoms at rest. Vzz is the tensor's principal value of largest size. A coupling is the size of eQVzz/h, for the isotope's tabulated quadrupole moment Q (Stone, IAEA, INDC(NDS)-0833, 2021). A site's number counts its element's sites in the structure's order.", "Spin–orbit coupling is left out, which can move the gradients at and beside Sb. In our tests it moved some heavy elements' by next to nothing, and Bi's in Bi₂Se₃ by over half.", "The gradients are those of the magnetic state, whose order, uneven filling of the orbitals or slight distortion can give a site a gradient or an asymmetry that the structure's symmetry forbids. Where it makes a site's atoms differ, the largest is given. An NQR line leaves out the hyperfine field of that order, which would split it.", "The remaining notes are on the crystal's structure and ground state.", "In our tests on oxides, the gap in r²SCAN with a U missed measured ones by 0.5 eV on average, and was about as often too wide as too narrow.", "r²SCAN+U can choose the wrong magnetic order, or give one to a crystal that really has none."], "values": {"sites": {"Ca": {"Vzz_1e21_V_per_m2": 5.83, "asymmetry": 0.12, "isotope": "43Ca", "quadrupole_coupling_size_MHz": 5.75, "highest_NQR_line_MHz": 1.23}, "Fe": {"Vzz_1e21_V_per_m2": 3.89, "asymmetry": 0.77}, "Sb": {"Vzz_1e21_V_per_m2": -3.92, "asymmetry": 0.44, "Vzz_axis": "at 13° to its shortest bond (to O)", "isotope": "121Sb", "quadrupole_coupling_size_MHz": 51.5, "highest_NQR_line_MHz": 14.9}, "O1": {"Vzz_1e21_V_per_m2": 10.9, "asymmetry": 0.7, "isotope": "17O", "quadrupole_coupling_size_MHz": 6.77, "highest_NQR_line_MHz": 1.88}, "O2": {"Vzz_1e21_V_per_m2": 7.3, "asymmetry": 0.17, "isotope": "17O", "quadrupole_coupling_size_MHz": 4.52, "highest_NQR_line_MHz": 1.35}, "O3": {"Vzz_1e21_V_per_m2": 8.09, "asymmetry": 0.26, "isotope": "17O", "quadrupole_coupling_size_MHz": 5.01, "highest_NQR_line_MHz": 1.48}}}, "structure": {"cell": {"a": 6.744, "b": 9.213, "c": 7.348, "beta": 113.82}, "sites": [["Ca", "4e", 0, 0.3315, 0.25], ["Fe", "4e", 0, 0.6838, 0.25], ["Sb", "4a", 0, 0, 0], ["O", "4e", 0, 0.078, 0.25], ["O", "8f", 0.106, 0.1984, 0.6019], ["O", "8f", 0.1929, 0.4495, 0.9229]], "relaxed_in": "r²SCAN+U (U = 2.5 eV on Fe)", "starting_structure": "a calculated one from the Alexandria database"}, "ground_state": {"method": "r²SCAN+U", "program": "dft", "energy_above_hull_meV_per_atom": 42, "magnetic_order": "antiferromagnetic"}, "notes_on_the_results": {"notes": ["By Löwdin's projections, Sb's p orbital along the axis of Vzz holds 0.58 electrons, and the two across it 0.59 each on average. These counts move charge from anions to cations, so they compare only between sites with like neighbours, and to about 0.03 electron. In our tests an imbalance of under 0.2 electron followed the gradient poorly."]}, "run_times": {"this_property": ["r²SCAN+U single point with electric field gradients (32 atoms, 96 k-points, spin-polarised): 29 s on 16 vCPUs (AMD EPYC).", "r²SCAN+U single point (32 atoms, 96 k-points, spin-polarised): 43 s on 16 vCPUs (AMD EPYC).", "Together these used 19 vCPU-minutes."]}}